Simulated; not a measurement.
{"formula": "PdCr2O6", "space_group": "Pnnm", "property": "phonon spectrum", "method": {"name": "harmonic phonons by finite displacements in r²SCAN+U", "program": "The DFT code for the forces and phonopy 4.13 for the interpolation, with our own scripts for the force constants and sums", "known_error": "In our tests of r²SCAN on magnetic insulators, mostly with a U, the highest optical frequency at Γ, without any longitudinal shift, was typically 1% from the measured one and at worst 35% (17 crystals), and the entropy, which lacks the spins' part, up to 22% too low (4)."}, "notes": ["The force constants are from frozen waves at 8 distinct wavevectors, on a superlattice that is at least 8 Å across.", "The LO–TO splitting is from Born charges and ε∞ found by perturbation theory with PBEsol+U, on the crystal as relaxed in PBEsol+U, with a U of 2.8 eV on Cr, so the longitudinal modes and the highest frequency are less sure than the rest.", "The optical frequencies at Γ are without the shift of the longitudinal modes.", "On a superlattice under 10 Å across the displacements may be off by 5% or more, since it has few of the long waves on which they rest.", "The sums over the modes are given whether or not the crystal survives to each temperature, and leave out anharmonicity, thermal expansion and the spins' part.", "An instability between the calculated wavevectors could be missed, as could a weak one to a uniform strain.", "The Debye temperature is that of a Debye spectrum with the same mean frequency, and can lie far from the usual one, which rests on the sound waves.", "The dispersion's lines are in the reciprocal axes of the conventional cell, and run from Γ up to the wave that doubles the primitive cell. A point with * is interpolated, which is least sure for the lowest branches, and can make a real mode imaginary. At ζ = 0 the longitudinal modes have their shift for that direction. On a superlattice under 10 Å across, a low mode with * can be off by half or more, as one was in our test of HfVGe.", "Wavevectors q are in the reciprocal axes of the conventional cell.", "The remaining notes are on the crystal's structure and ground state.", "r²SCAN+U can choose the wrong magnetic order, or give one to a crystal that really has none."], "structure": {"cell": {"a": 4.496, "b": 5.086, "c": 8.097}, "sites": [["Pd", "2a", 0, 0, 0], ["Cr", "4f", 0, 0.5, 0.1884], ["O", "4g", 0.1988, 0.3447, 0], ["O", "8h", 0.2382, 0.8257, 0.1751]], "relaxed_in": "r²SCAN+U (U = 1 eV on Cr)", "starting_structure": "a calculated one from the Alexandria database"}, "values": {"has_imaginary_modes": false, "highest_frequency_cm-1": 689, "optical_frequencies_at_gamma_cm-1": [132, 167, 170, 190, 226, 256, 266, 271, 273, 282, 308, 312, 312, 315, 322, 322, 328, 344, 354, 359, 379, 402, 405, 410, 421, 442, 448, 475, 501, 503, 507, 511, 517, 524, 526, 541, 555, 561, 563, 585, 599, 615, 616, 627, 630, 633, 644, 645, 668, 672, 684], "highest_longitudinal_frequency_at_gamma_cm-1": 689, "frequencies_at_zone_boundary_cm-1": {"q = (0, 0, 1/2)": [73, 73, 91, 91, 159, 159, 226, 226, 257, 257, 275, 275, 282, 282, 306, 306, 317, 317, 332, 332, 347, 347, 360, 360, 406, 406, 409, 409, 471, 471, 481, 481, 503, 503, 521, 521, 531, 531, 539, 539, 593, 593, 595, 595, 620, 620, 623, 623, 646, 646, 660, 660, 688, 688], "q = (1/2, 0, 1/2)": [99, 99, 129, 129, 199, 199, 228, 228, 259, 259, 270, 270, 286, 286, 294, 294, 298, 298, 313, 313, 361, 361, 388, 388, 396, 396, 434, 434, 469, 469, 471, 471, 499, 499, 518, 518, 536, 536, 545, 545, 547, 547, 599, 599, 622, 622, 633, 633, 636, 636, 667, 667, 680, 680], "q = (0, 1/2, 0)": [126, 126, 139, 139, 198, 198, 210, 210, 234, 234, 249, 249, 258, 258, 283, 283, 333, 333, 346, 346, 354, 354, 379, 379, 402, 402, 428, 428, 462, 462, 492, 492, 497, 497, 528, 528, 542, 542, 546, 546, 569, 569, 580, 580, 615, 615, 634, 634, 634, 634, 676, 676, 684, 684], "q = (1/2, 0, 0)": [129, 129, 131, 131, 162, 162, 226, 226, 257, 257, 260, 260, 296, 296, 304, 304, 307, 307, 316, 316, 357, 357, 368, 368, 403, 403, 433, 433, 458, 458, 487, 487, 501, 501, 509, 509, 535, 535, 537, 537, 576, 576, 605, 605, 624, 624, 626, 626, 642, 642, 655, 655, 684, 684], "q = (0, 1/2, 1/2)": [129, 129, 166, 166, 188, 188, 212, 212, 214, 214, 264, 264, 272, 272, 282, 282, 301, 301, 342, 342, 364, 364, 381, 381, 400, 400, 413, 413, 480, 480, 493, 493, 497, 497, 508, 508, 553, 553, 561, 561, 568, 568, 604, 604, 604, 604, 626, 626, 629, 629, 680, 680, 681, 681], "q = (1/2, 1/2, 1/2)": [143, 143, 166, 166, 194, 194, 195, 195, 213, 213, 232, 232, 282, 282, 288, 288, 318, 318, 335, 335, 346, 346, 385, 385, 402, 402, 415, 415, 472, 472, 490, 490, 521, 521, 525, 525, 525, 525, 541, 541, 562, 562, 579, 579, 610, 610, 619, 619, 652, 652, 659, 659, 677, 677], "q = (1/2, 1/2, 0)": [155, 155, 159, 159, 184, 184, 199, 199, 209, 209, 217, 217, 288, 288, 314, 314, 314, 314, 325, 325, 357, 357, 369, 369, 401, 401, 410, 410, 487, 487, 487, 487, 518, 518, 518, 518, 535, 535, 552, 552, 564, 564, 581, 581, 600, 600, 624, 624, 651, 651, 657, 657, 677, 677]}, "dispersion_cm-1": {"(ζ, 0, 0)": {"ζ = 0": [0, 0, 0, 132, 169, 170, 190, 226, 259, 266, 271, 273, 282, 308, 312, 313, 315, 322, 323, 328, 344, 354, 360, 379, 402, 405, 410, 421, 442, 449, 475, 501, 503, 507, 511, 517, 524, 526, 541, 561, 563, 566, 585, 599, 615, 627, 630, 633, 644, 645, 668, 672, 682, 684], "ζ = 1/4*": [61, 78, 99, 156, 161, 173, 210, 221, 246, 251, 255, 288, 297, 305, 311, 313, 317, 317, 323, 323, 328, 342, 371, 393, 394, 395, 424, 441, 442, 447, 477, 497, 502, 507, 512, 516, 529, 531, 534, 555, 566, 569, 595, 602, 618, 626, 628, 635, 635, 646, 664, 672, 673, 686], "ζ = 1/2": [129, 129, 131, 131, 162, 162, 226, 226, 257, 257, 260, 260, 296, 296, 304, 304, 307, 307, 316, 316, 357, 357, 368, 368, 403, 403, 433, 433, 458, 458, 487, 487, 501, 501, 509, 509, 535, 535, 537, 537, 576, 576, 605, 605, 624, 624, 626, 626, 642, 642, 655, 655, 684, 684]}, "(0, ζ, 0)": {"ζ = 0": [0, 0, 0, 132, 167, 172, 190, 226, 256, 266, 271, 273, 296, 308, 313, 315, 320, 322, 322, 328, 344, 354, 359, 380, 402, 405, 411, 421, 442, 448, 475, 501, 507, 511, 517, 524, 526, 541, 555, 559, 561, 563, 599, 615, 616, 627, 630, 632, 633, 644, 649, 668, 672, 684], "ζ = 1/4*": [67, 72, 133, 161, 163, 177, 182, 203, 254, 264, 266, 277, 278, 284, 295, 302, 304, 315, 329, 342, 356, 356, 369, 395, 398, 399, 411, 436, 454, 462, 487, 492, 504, 505, 515, 520, 534, 546, 554, 554, 556, 561, 589, 603, 612, 623, 626, 634, 637, 647, 663, 671, 672, 687], "ζ = 1/2": [126, 126, 139, 139, 198, 198, 210, 210, 234, 234, 249, 249, 258, 258, 283, 283, 333, 333, 346, 346, 354, 354, 379, 379, 402, 402, 428, 428, 462, 462, 492, 492, 497, 497, 528, 528, 542, 542, 546, 546, 569, 569, 580, 580, 615, 615, 634, 634, 634, 634, 676, 676, 684, 684]}, "(0, 0, ζ)": {"ζ = 0": [0, 0, 0, 132, 167, 170, 190, 226, 256, 266, 271, 273, 282, 308, 312, 313, 316, 322, 322, 328, 344, 354, 359, 379, 402, 410, 416, 421, 442, 448, 475, 501, 503, 507, 511, 517, 526, 527, 541, 555, 563, 585, 599, 615, 616, 627, 630, 633, 634, 644, 645, 668, 672, 689], "ζ = 1/4*": [36, 45, 83, 109, 134, 194, 217, 222, 248, 256, 272, 272, 285, 301, 302, 314, 321, 323, 324, 327, 344, 355, 357, 371, 401, 404, 414, 417, 453, 461, 480, 493, 501, 508, 511, 521, 528, 530, 536, 550, 573, 588, 597, 616, 617, 618, 625, 628, 645, 646, 650, 662, 683, 689], "ζ = 1/2": [73, 73, 91, 91, 159, 159, 226, 226, 257, 257, 275, 275, 282, 282, 306, 306, 317, 317, 332, 332, 347, 347, 360, 360, 406, 406, 409, 409, 471, 471, 481, 481, 503, 503, 521, 521, 531, 531, 539, 539, 593, 593, 595, 595, 620, 620, 623, 623, 646, 646, 660, 660, 688, 688]}}, "density_of_states": {"bin_width_cm-1": 40, "percent_of_modes": [0, 1, 2, 4, 5, 6, 6, 10, 7, 6, 5, 4, 9, 10, 6, 9, 8, 2]}, "mean_frequency_cm-1": 421, "mean_frequency_by_element_cm-1": {"Pd": 271, "Cr": 316, "O": 481}, "debye_temperature_of_the_mean_frequency_K": 807, "widest_gap_cm-1": 0, "zero_point_energy_meV_per_atom": 78.2, "vibrational_free_energy_meV_per_atom": {"50 K": 78, "100 K": 78, "200 K": 72, "298 K": 61, "600 K": -7, "1000 K": -152}, "vibrational_entropy_J_per_K_mol_atoms": {"50 K": 0.4, "100 K": 2.2, "200 K": 8.1, "298 K": 14.1, "600 K": 28.5, "1000 K": 40.5}, "isochoric_heat_capacity_J_per_K_mol_atoms": {"50 K": 1.1, "100 K": 4.7, "200 K": 12.7, "298 K": 17.6, "600 K": 22.7, "1000 K": 24.1}, "isochoric_specific_heat_at_298_K_J_per_g_K": 0.518, "mean_on_site_force_constant_N_per_m": {"Pd": 623, "Cr": 357, "O": 238}, "rms_displacement_along_one_axis_at_298_K_Å": {"Pd": 0.051, "Cr": 0.056, "O": 0.068}, "rms_displacement_along_one_axis_at_0_K_Å": {"Pd": 0.028, "Cr": 0.036, "O": 0.051}, "rms_displacement_by_axis_at_298_K_Å": {"Pd": {"a": 0.057, "b": 0.045, "c": 0.05}, "Cr": {"a": 0.06, "b": 0.053, "c": 0.054}, "O": {"a": 0.072, "b": 0.064, "c": 0.068}}}, "ground_state": {"method": "r²SCAN+U", "program": "dft", "energy_above_hull_meV_per_atom": 54, "magnetic_order": "antiferromagnetic"}, "notes_on_the_results": {"notes": ["The zone's boundary is listed only where a wave doubles the cell. The softest mode there has 37% of its kinetic energy on Cr, 32% on Pd and 32% on O, and moves the atoms mostly along a.", "The spectrum has no gap wider than 6 cm⁻¹.", "The forces are those of its calculated antiferromagnetic order at 0 K.", "The remaining notes are on the crystal's structure and ground state.", "In our tests on oxides of tetravalent or pentavalent Cr, so narrow a gap in r²SCAN with a U was typically a quarter of HSE06's. So it may be several times too narrow, though the only one that we could set against measurement was too wide."]}, "run_times": {"this_property": ["r²SCAN+U single point, 74 runs (spin-polarised): from 36 s (18 atoms, 288 k-points) to 3.8 min (36 atoms, 144 k-points) on 16 vCPUs, summing to 2.2 h.", "PBEsol+U single point, 6 runs (18 atoms, spin-polarised): from 12 s (36 k-points, light settings) to 56 s (216 k-points) on 4 vCPUs (AMD EPYC), summing to 2.8 min.", "PBEsol+U search for the lowest filling of the orbitals, 2 runs (18 atoms, 18 k-points, spin-polarised, light settings): 10 to 22 s each on 4 vCPUs (AMD EPYC).", "PBEsol+U relaxation (18 atoms, 108 k-points, spin-polarised, 5 steps): 23 s on 16 vCPUs (AMD EPYC).", "PBEsol+U single point with band energies, 3 runs (18 atoms, 216 k-points, spin-polarised): from 17 s (bands at 22 k-points) to 30 s (bands at 152 k-points) on 16 vCPUs (AMD EPYC), summing to 64 s.", "PBEsol+U DFPT permittivity and Born charges with their ground state (18 atoms, 216 k-points, further k-points of its own for the field's response, spin-polarised): 66 s on 16 vCPUs (AMD EPYC).", "phonopy, phonon spectrum and thermal properties from given force constants (18 atoms): 3 s on 4 vCPUs (AMD EPYC).", "phonopy, phonon density of states from given force constants (18 atoms): 2 s on 4 vCPUs (AMD EPYC).", "phonopy, phonon dispersion from given force constants (18 atoms): 2 s on 4 vCPUs (AMD EPYC).", "Together these used 37 vCPU-hours."]}}